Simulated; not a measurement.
{"formula": "MnTiF6·6H2O", "space_group": "R-3", "property": "lattice thermal conductivity", "of": {"temperature_K": 300}, "method": {"name": "the phonons' Boltzmann equation by relaxation times, with three-phonon and isotope scattering but none by spins, and wave-like tunnelling between branches, on forces from r²SCAN+U+rVV10", "program": "The DFT code and phono3py 4.13, with our own scripts for the force constants", "known_error": "In our tests near 300 K, some in PBEsol, crystals that were too anharmonic for this method or had imaginary modes came out at 0.3 to 4 times the measured value."}, "notes": ["The forces are those of the ferromagnetic state that was calculated, at 0 K. Heat that the spins carry is left out, and so is their scattering of phonons. That scattering would lower the lattice's part, above all where the spins are disordered. In our test at 300 K, MnF₂, MnO and MnTe, and NiO and Fe₂O₃ with a U, came out at 0.7 to 1.4 times their measured conductivities, but Cr₂O₃ at 3.4 times.", "Hydrogen's zero-point motion is large, and its effect on the force constants is left out.", "Wavevectors q are in the reciprocal axes of the conventional cell.", "The remaining notes are on the crystal's structure and ground state.", "In our tests on oxides of divalent Mn or Ni, the gap in r²SCAN with a U was mostly too narrow, by up to 1.8 eV.", "r²SCAN+U+rVV10 can choose the wrong magnetic order, or give one to a crystal that really has none."], "caution": "Some of these results are doubtful; see the notes after them.", "values": {"conductivity_W_per_m_K": null}, "structure": {"cell": {"a": 9.576, "c": 9.806}, "sites": [["Mn", "3a", 0, 0, 0], ["Ti", "3b", 0, 0, 0.5], ["O", "18f", -0.0007, 0.1855, 0.1259], ["H", "18f", -0.0356, 0.1658, 0.2205], ["H", "18f", 0.0376, 0.4587, 0.7835], ["F", "18f", 0.0942, 0.9091, 0.6097]], "relaxed_in": "r²SCAN+U+rVV10 (U = 1.7 eV on Mn and 1.4 eV on Ti)", "starting_structure": "a measured one from the Crystallography Open Database"}, "ground_state": {"method": "r²SCAN+U+rVV10", "program": "dft", "energy_above_hull_meV_per_atom": 0, "magnetic_order": "ferromagnetic", "kind_of_order_is_decided_in_this_method": false}, "notes_on_the_results": {"notes": ["The conductivity isn't settled, since the fitted force constants give imaginary phonons, among them one of 24i cm⁻¹ at q = (0, 0, 1), a wave that triples the cell (in the Brillouin zone of R-3), moving the atoms mostly perpendicular to c, with 88% of its kinetic energy on F, so the crystal may be unstable at 0 K in this method, though the error from the fit or the k-points can be as large in a soft mode.", "With the imaginary modes simply left out, phono3py gives 1.1 W/(m K) at 300 K, as a mean over directions, with principal values from 1.1 to 1.2. That is by relaxation times and tunnelling, and without four-phonon scattering. It may be far off, and counts as no value. In our test in DFT, five real crystals with modes of up to 110i cm⁻¹ came out at 0.3 to 1.9 times their measured conductivities.", "In its harmonic spectrum, by frozen waves, a mode at Γ or on the zone's boundary is too soft, beside the calculation's noise, to be sure of its frequency or that it's real.", "The remaining notes are on the crystal's structure and ground state.", "The crystal's relaxation moved far from the starting structure.", "Its volume ends 5% smaller than in the measured structure from which it began. The calculation leaves out thermal and zero-point expansion.", "The magnetic order is undecided, since the lowest states are too close to rank with confidence."]}, "run_times": {"this_property": ["Drawing of randomly displaced supercells: 2 s on 4 vCPUs (AMD EPYC).", "r²SCAN+U+rVV10 single point, 58 runs (spin-polarised): from 8 s (78 atoms, 4 k-points) to 46 s (130 atoms, 2×2×2 k-mesh) on 16 vCPUs (Intel Xeon), summing to 20 min.", "PBEsol+U single point (26 atoms, 54 k-points, spin-polarised): 6 s on 4 vCPUs (AMD EPYC).", "PBEsol+U relaxation, 2 runs (26 atoms, spin-polarised): 10 s (160 k-points, 2 steps) and 16 s (54 k-points, 11 steps) on 16 vCPUs (Intel Xeon).", "PBEsol+U single point with band energies, 2 runs (26 atoms, 160 k-points, spin-polarised): 8 s (bands at 10 k-points) and 31 s (bands at 62 k-points) on 16 vCPUs (Intel Xeon).", "PBEsol+U DFPT permittivity and Born charges with their ground state (26 atoms, 54 k-points, further k-points of its own for the field's response, spin-polarised): 22 s on 16 vCPUs (Intel Xeon).", "phono3py, harmonic phonons, after a fit of force constants to given forces (26 atoms, 375 q-points): 1.9 min on 16 vCPUs (Intel Xeon).", "phono3py, phonon Boltzmann transport by relaxation times with three-phonon scattering, after a fit of force constants to given forces (26 atoms, 375 q-points): 7.4 min on 16 vCPUs (Intel Xeon).", "Together these used 8.2 vCPU-hours."]}}